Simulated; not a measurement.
{"formula": "InGa2Sn", "space_group": "Cmcm", "property": "Bader charges", "method": {"name": "r²SCAN, with Bader's analysis of the density", "program": "our DFT code", "known_error": "In our tests on over 100 crystals, our DFT code's and VASP's mean charges of an element differed by 0.01 e in the median, and by about 0.3 e at most, in perchlorates, where our DFT code's match a calculation with all the electrons."}, "notes": ["A Bader charge is not an oxidation state: in a salt it's usually smaller, and in an alloy it also counts how the atoms share the space.", "Our own script averages the atoms' charges, and gives any maximum of the density on a bond between two like atoms of a non-metal or metalloid to those atoms.", "Electrons between the atoms, as in an electride, count as an atom's unless the density has a maximum there.", "The values leave out spin–orbit coupling.", "The remaining notes are on the crystal's structure and ground state.", "r²SCAN puts grey tin, the reference for Sn, about 0.1 eV per atom too far below white tin, the metal (against the real difference in Mehl et al., arXiv:2010.07168). So a metal's formation energy can be about 0.1 eV too high for each Sn atom, as our fit to measured intermetallics also finds, with a wide scatter. That changes its energy above the hull only where elemental Sn is a competing phase."], "caution": "The crystal's structure or ground state is in some doubt; see the notes after the results.", "structure": {"cell": {"a": 4.29, "b": 11.792, "c": 7.272}, "sites": [["In", "4c", 0, 0.0575, 0.25], ["Ga", "8f", 0, 0.3907, 0.046], ["Sn", "4c", 0, 0.7762, 0.25]], "relaxed_in": "r²SCAN", "starting_structure": "a calculated one from the Alexandria database"}, "values": {"mean_charges_e": {"In": 0.26, "Ga": -0.11, "Sn": -0.05}, "mean_basin_volumes_Å3": {"In": 24.5, "Ga": 20.5, "Sn": 26.5}}, "ground_state": {"method": "r²SCAN", "program": "our DFT code", "energy_above_hull_meV_per_atom": 113, "magnetic_order": "none"}, "notes_on_the_results": {"notes": ["The remaining notes are on the crystal's structure and ground state.", "Started from a learned potential's guess instead, DFT relaxes the crystal into another form, with space group Cmcm and 23.07 Å³ per atom, which is 7 meV per atom lower, and which the energy above the hull doesn't count."]}, "run_times": {"this_property": ["Our DFT code, r²SCAN single point with Bader charges (8 atoms, 540 k-points): 38 s on 4 vCPUs (Intel Xeon)."]}}